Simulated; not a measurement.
{"formula": "RbCr(C2O4)2·2H2O", "space_group": "C2/m", "property": "magnetic ordering temperature, exchange couplings and magnons", "method": {"name": "r²SCAN+U (U = 1 eV on Cr) fit to collinear orders' energies, with a classical Monte Carlo", "program": "The DFT code and UppASD 6.0.2", "known_error": "On oxides and fluorides with a U it was mostly too low, and came within a quarter of the measured ordering temperature for 7 of 9 in our first test but only 1 of 11 in a second, where it gave 0.1 to 2 times the measured one, and it was far too high for a ferromagnetic iodide."}, "notes": ["These values belong to the calculated collinear order, which may well not be the real one, and another order would have others.", "The couplings are from the energies of collinear orders, with the relaxed crystal held. 10 runs were made, in cells of up to 40 atoms. The k-meshes have 20 to 24 points.", "The model leaves out anisotropy, which can hold a collinear order against a small gain.", "The Curie–Weiss temperature is much rougher than an ordering temperature, and can have the wrong sign where couplings compete.", "A coupling's neighbours are the number of such pairs that an atom of its first site has, on average.", "With the same couplings, quantum spins S would have mean-field and Curie–Weiss temperatures (S + 1)/S times as large as these classical ones.", "With a U the couplings and magnons may still be too strong. Classical spins order too low, which can hide that in the temperature.", "The remaining notes are on the crystal's structure and ground state.", "In our tests on oxides, the gap in r²SCAN with a U missed measured ones by 0.5 eV on average, and was about as often too wide as too narrow.", "r²SCAN+U can choose the wrong magnetic order, or give one to a crystal that really has none."], "caution": "Some of these results are doubtful; see the notes after them.", "structure": {"cell": {"a": 6.648, "b": 7.22, "c": 10.214, "beta": 91.55}, "sites": [["Rb", "2a", 0, 0, 0], ["Cr", "2d", 0, 0.5, 0.5], ["H", "8j", 0.1521, 0.1122, 0.4028], ["C", "8j", 0.129, 0.3922, 0.2541], ["O", "4i", 0.2107, 0, 0.4444], ["O", "8j", 0.064, 0.3204, 0.3622], ["O", "8j", 0.1883, 0.3047, 0.1612]], "relaxed_in": "r²SCAN+U (U = 1 eV on Cr)", "starting_structure": "a measured one from the Crystallography Open Database"}, "values": {"curie_temperature_K": null, "mean_field_temperature_K": null, "curie_weiss_temperature_K": -0.58, "model_keeps_the_order": false, "magnon_bandwidth_meV": null, "mean_spins_with_what_they_induce_μB": {"Cr": 3.0}, "chief_couplings": [{"pair": "Cr–Cr", "distance_Å": 4.91, "neighbours": 4, "J_meV": -0.05}, {"pair": "Cr–Cr", "distance_Å": 6.65, "neighbours": 2, "J_meV": 0.03}, {"pair": "Cr–Cr", "distance_Å": 10.21, "neighbours": 2, "J_meV": 0.0}]}, "ground_state": {"method": "r²SCAN+U", "program": "dft", "energy_above_hull_meV_per_atom": 46, "magnetic_order": "ferromagnetic", "kind_of_order_is_decided_in_this_method": false}, "notes_on_the_results": {"notes": ["They are fitted to E = −Σ J e·e over pairs of unit vectors, so a positive J favours parallel spins. There are 3 couplings, out to 10.2 Å, which take in those of longer bonds. The fit has no separate term for one bond within that reach. The fit misses the energies by 0.00 meV per spin, where those energies span 0.21 meV per spin. One of the orders lies 0.21 meV per spin below the calculated order.", "All of one atom's couplings add up to: Cr −0.15 meV.", "Cooled in UppASD, the model ends in another collinear order, 0.21 meV per spin below this order. In that state the Cr–Cr pairs at 4.91 Å that are parallel in this order have a mean cosine of −1.00, and the Cr–Cr pairs at 10.21 Å that are parallel in this order have a mean cosine of −1.00.", "In a classical Monte Carlo (UppASD) the cooled state orders at 0.56 K, against 1.0 K in mean field. Since that state isn't the collinear order that was calculated, neither of its temperatures is given as a value. In one direction its order has next to no stiffness, since its layers or chains are hardly coupled or since couplings cancel, and a lone layer or chain of such spins never quite orders. So the Monte Carlo's figure is only an estimate: the temperature at which the order spreads across the finite sample that was simulated, or across one of its layers. Whether and where the real crystal orders would depend on its anisotropy and on quantum fluctuations, which are left out.", "The remaining notes are on the crystal's structure and ground state.", "The magnetic order is undecided, since the lowest states are too close to rank with confidence.", "The gap depends on the order: in r²SCAN+U and on the same k-points, another state, with opposed spins and no net moment, has a gap that is 0.08 eV wider."]}, "run_times": {"this_property": ["r²SCAN+U single point, 10 runs (40 atoms, spin-polarised): from 10 s (24 k-points) to 17 s (20 k-points) on 16 vCPUs (AMD EPYC), summing to 2.0 min.", "UppASD, classical Heisenberg Monte Carlo temperature scan with the model's ground state (1 spin and 4 couplings per cell, supercells of some thousands of spins): 34 s on 16 vCPUs (Intel Xeon).", "Together these used 42 vCPU-minutes."]}}